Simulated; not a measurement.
{"formula": "RbCdGeAs2", "space_group": "P-1", "property": "refractive index and optical absorption", "method": {"name": "r²SCAN+rVV10 by independent particles, moved to HSE06's gap, without excitons, local fields, phonons or spin–orbit coupling", "program": "dft", "known_error": "In our tests on 54 crystals with direct gaps over 1.2 eV, it missed the refractive index measured below the gap by 3% on average, while Abbe numbers were about a quarter too high, and absorption near the edge was often only half the measured."}, "notes": ["The onsets share the error of HSE06's gap. In our tests on 150 semiconductors to which it gave 1 to 4 eV, HSE06 missed the measured gap by 0.3 eV on average, and was up to about 1 eV too narrow in ionic ones."], "caution": "Some of these results are doubtful; see the notes after them.", "structure": {"cell": {"a": 8.245, "b": 8.446, "c": 8.75, "alpha": 71.27, "beta": 75.53, "gamma": 73.67}, "sites": [["Rb", "2i", 0.0472, 0.2281, 0.1783], ["Rb", "2i", 0.0604, 0.1947, 0.6876], ["Cd", "2i", 0.4726, 0.8259, 0.6686], ["Cd", "2i", 0.4947, 0.8984, 0.1863], ["Ge", "2i", 0.3455, 0.5513, 0.5254], ["Ge", "2i", 0.4562, 0.5858, 0.0989], ["As", "2i", 0.2608, 0.445, 0.3308], ["As", "2i", 0.2677, 0.8674, 0.4637], ["As", "2i", 0.2795, 0.4088, 0.8172], ["As", "2i", 0.3008, 0.8715, 0.966]], "relaxed_in": "r²SCAN+rVV10", "starting_structure": "a measured one from the Crystallography Open Database"}, "values": {"refractive_index_at_long_wavelengths": 3.03, "electronic_permittivity": 9.21, "refractive_index_at_589_nm": 3.87, "refractive_index_at_589_nm_by_polarisation": {"nearly perpendicular to the bc plane": 3.43, "at 35° from c": 3.88, "at 18° from b": 4.26}, "birefringence_at_long_wavelengths": 0.343, "birefringence_at_589_nm": 0.838, "abbe_number": null, "onset_of_direct_absorption_at_1_per_μm_eV": 1.7, "onset_above_band_gap_eV": 0.35, "onset_of_direct_absorption_at_10_per_μm_eV": 2.1, "direct_absorption_at_589_nm_per_μm": 10, "efficiency_of_an_ideal_solar_cell_0.5_μm_thick_by_direct_absorption_percent": 23.7}, "ground_state": {"method": "r²SCAN+rVV10", "program": "dft", "energy_above_hull_meV_per_atom": 0, "magnetic_order": "none"}, "notes_on_the_results": {"notes": ["Every transition is moved up by 0.31 eV, which makes the least direct gap 1.44 eV, as in HSE06. The band gap in HSE06 is 1.35 eV, and without phonons nothing is absorbed between the two.", "The transition across r²SCAN+rVV10's least direct gap, at Γ, is weak: its Kane energy 2|p|²/m is 0.84 eV, as a mean over polarisations. The first transition at that point whose mean Kane energy is 1 eV or more lies 0.61 eV higher.", "Some polarisation reaches 1 per μm at 1.45 eV, and at 2.02 eV all of them do, a spread of 0.57 eV. The first polarisation lies at 9° from c and the last at 3° from a, 76° apart. In between, the strongest absorption falls back to 1.6 per μm, at 1.95 eV.", "Up to 8 eV, the mean ε₂, smoothed by 0.1 eV, has a peak of 14 at 3.9 eV.", "Light of 589 nm lies above the direct gap, so the index there is the real part of a complex one, which we haven't tested and which can change fast with the wavelength. The mean index rises by 0.0509 from 656 to 486 nm, for an Abbe number of 56.3, which doesn't count, since the crystal absorbs at or near those wavelengths.", "Sunlight (AM1.5G) offers 34.8 mA/cm² above the band gap of 1.35 eV, of which a film 500 nm thick on a mirror, with no reflection at its front, absorbs 24.7 by direct transitions. With only the radiative loss of a perfect absorber with that gap, a film's efficiency would be 23.7%.", "The remaining notes are on the crystal's structure and ground state.", "At its size, the gap in r²SCAN+rVV10 is typically 20 to 40% too narrow, by our tests, and can be under half the real one."]}, "run_times": {"this_property": ["HSE06 single point with band energies (20 atoms, 3×3×3 k-mesh, bands at 5 k-points): 39 s on 32 vCPUs (AMD EPYC).", "r²SCAN+rVV10 single point with independent-particle optics (20 atoms, 36 k-points, 244 bands, k·p interpolation between the k-points): 60 s on 16 vCPUs (AMD EPYC).", "r²SCAN+rVV10 single point with independent-particle optics (20 atoms, 36 k-points, 1 k-point for the optics, 31 empty bands): 30 s on 16 vCPUs (AMD EPYC).", "Together these used 45 vCPU-minutes."]}}